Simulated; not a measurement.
{"what": "the Si 2p and O 1s XPS lines at a defect", "defect": "a vacancy of O", "place": "0.1 Å into the Si from interface 2, Si(001) under Si₂N₂O", "stack": "Si₂N₂O on Si(001)", "series": ["XPS lines: the O vacancy in a stack of Si₂N₂O on Si(001), by its depth at interface 2, Si(001) under Si₂N₂O"], "model": "The clean cell has 244 atoms and is 11.5 × 11.5 Å in the plane. It repeats 18 Å of Si and 10 Å of amorphous Si₂N₂O, with no vacuum. In the plane the Si has r²SCAN's lattice constant (a = 5.444 Å). The film is one small, fully bonded network of about 2.9 g/cm³, which stands in for the glass. The channel's atoms with one, two and three bonds to O or N number 2, 6 and 1 at interface 1, and 2, 6 and 1 at interface 2. The cell is one of 48 networks that were annealed by switching bonds under a model of springs, with eight H atoms on chosen sorts of site. The learned potential PET-MAD relaxed the lowest, and r²SCAN chose among eight for a low energy, a clean gap, a small field in the channel and a usual density. The first choice broke bonds as it aged, and this is a later one. The cell was aged until 47 anneals and pushes with PET-MAD proposed nothing that r²SCAN put 0.01 eV lower. r²SCAN then relaxed its atoms and its period. A real interface has many local structures, and this is only one.", "method": "XPS binding energies by ΔSCF in VASP 6.6.1, with plane waves to 420 eV and PAW potentials, in the screened hybrid HSE06, the meta-GGA r²SCAN and the GGA PBEsol, each self-consistent. A binding energy is the total energy with one core electron taken from one atom, less the ground state's, with the atoms held. The valence electrons relax about the hole. The hole is spherical and has no spin, and the other core electrons are frozen, so there are no multiplets, spin–orbit splittings, satellites or widths. The structures were relaxed beforehand in our DFT code's HSE06. The runs have the one k-point (¼, ¼, ¼). The electron leaves the cell, and the hole's periodic images are removed by this study's own solution of Komsa and Pasquarello's model, with the layers' calculated optical permittivities. That leaves a lone hole at its nearest interface, with the thick layer on each side going on for ever, and with any layer of under 8.5 Å between them as it is. No layer has free carriers. The defect has the lowest form that a search found near its site, from starts that were built by rule or proposed by learned potentials. It's named as it was built, and its bonds show what it became. Only a few of the added and near atoms have a hole. Most near ones were picked for a bond to an added atom or for the largest change of their potential in our DFT code, so they aren't typical. Each charge has the spin that a search for lower electronic states found in our DFT code, and keeps it with the hole. Of the charges that stayed at the defect, those given are up to three that HSE06 has lowest as the Fermi level crosses the gap of Si, with the one at its top, and the neutral one of a bare O vacancy. None under −4 was tried, and those over +4 only for some impurities and added protons. The defect's own images are removed by that model too, with static permittivities, and its cell is lined up with the clean stack at the far atoms. The PAW files are H, N, O and Si_GW. VASP's warning from BRMIX comes once, as a charged cell's run starts from neutral atoms' densities, and is harmless there. Where mixing didn't settle, a run went on by direct minimisation, and any error from FEXCP is that first try's.", "known_errors": "Against measurements, this study's HSE06 values (r²SCAN's at metals) were off on average by 0.32 eV (28.4%) in 55 shifts of atoms at interfaces or defects (with the right sign in 50 of the 51 of 0.3 eV or more), 0.33 eV (12.1%) in 16 shifts between layers (with the right sign in 16 of the 16 of 0.3 eV or more) and 0.42 eV (42% of a typical shift of 1 eV) in 38 lines counted from another element's or from a metal's Fermi level. Our marks are 25% with nine right signs in ten for each of the first two groups, and 0.5 eV for the third. By those, the first misses. Without GeO₂'s values, whose miss led us to change Ge's PAW file, the first group was 0.29 eV (26.6%) off, and the first misses. 49 more measured values have no calculated one. A measured peak's assignment to a bonding is itself often inferred, and some were measured on another shell, as Ga's and Ge's 3d. Of the shifts in the first two groups, Si's 36 were 0.20 eV (10.8%) off; O's 12 were 0.50 eV (32.1%) off. As a test of the frozen core, HSE06's shifts between gas molecules were set against all-electron ΔSCF in PySCF: Si 2p was, on average over 5 shifts, 0.26 eV (12%) too large; O 1s was, on average over 15 shifts, 0.02 eV (1%) off. In r²SCAN, a cell of twice the area moved six shifts in three clean stacks by up to 0.04 eV (4% of a shift of 1 eV), and a 4 × 4 mesh of k-points by up to 0.01. A shift between two layers includes this model's interface dipole. Its error can only be judged from the band offsets, which have the functional's own error too. Over this study's defects the size checks average 0.02, 0.03 and 0.07 eV at charges 0, ±1 and ±2 (about 9, 3 and 6% of the initial-state changes), though far-reaching forms have none. At ±3 and ±4, where few have one, the correction for the defect's images averages 0.4 eV (25%). No higher charge has one, so those are the least sure. ", "conventions": "A shift is positive where the binding energy is higher, and counts from a layer's mean line in the clean stack: Si 2p from that of the Si and O 1s from that of the amorphous Si₂N₂O. A mean line is that of the layer's regular inner atoms, with their mean initial state and the mean screening of up to three of them. A shift's initial-state part is that of the core's Kohn–Sham level in the ground state, and its final-state part is the rest, which comes from how the hole is screened. Each binding energy is calculated as a difference from the same line in a gas, and put on an absolute scale by the measured Si 2p at 107.3 eV in SiH₄ (as given in Ozaki, arXiv:1607.05544, 2016) and O 1s at 539.9 eV in H₂O (as given in Huang, J. Chem. Theory Comput., 20, 7990, 2024). A shift uses no measured value. The valence edge of Si is its bulk's, at the layer's middle in the clean stack, in each functional's own bands, and a crystal's includes spin–orbit coupling. Its distance from this cell's last filled level is our DFT code's, with r²SCAN's for PBEsol. A measurement from the Fermi level is higher by that level's height over the edge. An IAO charge is an atom's charge in our DFT code's intrinsic atomic orbitals, in HSE06, without the hole. Atoms keep their numbers in the clean stack. A depth counts from the plane that divides two layers, which an interface's own atoms can lie on either side of. Both interfaces are Si(001) under Si₂N₂O. Added atoms follow the last. A change is an atom's binding energy with the defect, less its own in the clean stack. Places in Å count from the defect's centre, with z across the layers. A size check is what a cell of twice the area, relaxed again, would add to a line's initial-state part, going by the potential at that atom in our DFT code's HSE06. The values don't include it.", "mean_lines_of_the_clean_stack": [{"line": "Si 2p", "layer": "Si", "inner_atoms": 81, "of_which_a_hole_counts_in_the_mean": 1, "shift_eV": "the zero", "Si 2p binding energy from the valence edge of Si, eV": {"HSE06": 99.16, "r²SCAN": 99.3, "PBEsol": 99.62}, "standard_deviation_of_their_initial_state_shifts_in_PBEsol_eV": 0.12, "slope_of_the_layer's_initial_state_shifts_along_z_in_PBEsol_eV_per_nm": -0.03, "part of the line that is screening by the other layers, in the continuum model, eV": 0.02}, {"line": "Si 2p", "layer": "amorphous Si₂N₂O", "inner_atoms": 18, "of_which_a_hole_counts_in_the_mean": 3, "shift_eV": {"HSE06": 2.82, "r²SCAN": 2.94, "PBEsol": 2.61}, "Si 2p binding energy from the valence edge of Si, eV": {"HSE06": 101.98, "r²SCAN": 102.24, "PBEsol": 102.23}, "standard_deviation_of_their_initial_state_shifts_in_PBEsol_eV": 0.3, "slope_of_the_layer's_initial_state_shifts_along_z_in_PBEsol_eV_per_nm": 0.22, "part of the line that is screening by the other layers, in the continuum model, eV": -0.16}, {"line": "O 1s", "layer": "amorphous Si₂N₂O", "inner_atoms": 5, "of_which_a_hole_counts_in_the_mean": 3, "shift_eV": "the zero", "O 1s binding energy from the valence edge of Si, eV": {"HSE06": 531.49, "r²SCAN": 531.83, "PBEsol": 531.99}, "standard_deviation_of_their_initial_state_shifts_in_PBEsol_eV": 0.11, "slope_of_the_layer's_initial_state_shifts_along_z_in_PBEsol_eV_per_nm": 0.22, "part of the line that is screening by the other layers, in the continuum model, eV": -0.15}], "the_same_atoms_in_the_clean_stack": [{"atom": "Si3", "place": "0.9 Å into the Si from interface 2", "bonds_angstrom": {"O225": 1.642, "O240": 1.655, "Si14": 2.355, "Si12": 2.365}, "iao_charge": 1.05, "Si 2p shift, eV": {"HSE06": 2.07, "r²SCAN": 2.1, "PBEsol": 1.88}, "parts_of_PBEsol's_shift_eV": {"initial_state": 1.21, "final_state": 0.67}}, {"atom": "Si208", "place": "1.5 Å into the amorphous Si₂N₂O from interface 2", "bonds_angstrom": {"O240": 1.608, "O226": 1.608, "O234": 1.622, "O244": 1.626}, "iao_charge": 1.8, "Si 2p shift, eV": {"HSE06": 3.75, "r²SCAN": 3.87, "PBEsol": 3.45}, "parts_of_PBEsol's_shift_eV": {"initial_state": 1.62, "final_state": 1.83}}, {"atom": "O225", "place": "0.3 Å into the amorphous Si₂N₂O from interface 2", "bonds_angstrom": {"Si198": 1.59, "Si3": 1.642}, "bond_angles_degrees": [171], "iao_charge": -0.88, "O 1s shift, eV": {"HSE06": 0.32, "r²SCAN": 0.32, "PBEsol": 0.29}, "parts_of_PBEsol's_shift_eV": {"initial_state": 0.68, "final_state": -0.39}}], "with_the_defect": [{"charge": "0", "net_spin_moment_mu_B": 0, "Fermi levels at which our DFT code's HSE06 has it lowest of the charges that stayed at the defect, in eV over the valence edge of Si where that layer comes nearest, in a gap of 1.13 eV": [0.0, 1.13], "place": "0.1 Å into the Si from interface 2", "new_bonds_angstrom": {"Si3–Si208": 2.47}, "atoms_with_a_hole": [{"atom": "Si3", "which": "1.4 Å from the defect's centre", "place": "0.6 Å into the Si from interface 2", "bonds_angstrom": {"O225": 1.658, "Si14": 2.406, "Si12": 2.407, "Si208": 2.473}, "iao_charge": 0.51, "Si 2p shift, eV": {"HSE06": 1.55, "r²SCAN": 1.54, "PBEsol": 1.39}, "parts_of_PBEsol's_shift_eV": {"initial_state": 1.05, "final_state": 0.34}, "change_eV": {"HSE06": -0.52, "r²SCAN": -0.57, "PBEsol": -0.49}, "parts_of_PBEsol's_change_eV": {"initial_state": -0.16, "final_state": -0.33}, "size_check_eV": 0.01}, {"atom": "Si208", "which": "1.4 Å from the defect's centre", "place": "1.3 Å into the amorphous Si₂N₂O from interface 2", "bonds_angstrom": {"O226": 1.631, "O234": 1.641, "O244": 1.658, "Si3": 2.473}, "iao_charge": 1.38, "Si 2p shift, eV": {"HSE06": 2.95, "r²SCAN": 3.01, "PBEsol": 2.68}, "parts_of_PBEsol's_shift_eV": {"initial_state": 1.61, "final_state": 1.07}, "change_eV": {"HSE06": -0.8, "r²SCAN": -0.85, "PBEsol": -0.77}, "parts_of_PBEsol's_change_eV": {"initial_state": -0.01, "final_state": -0.76}, "size_check_eV": 0.01}, {"atom": "O225", "which": "2.6 Å from the defect's centre", "place": "0.3 Å into the amorphous Si₂N₂O from interface 2", "bonds_angstrom": {"Si198": 1.587, "Si3": 1.658}, "bond_angles_degrees": [167], "iao_charge": -0.88, "O 1s shift, eV": {"HSE06": 0.09, "r²SCAN": 0.08, "PBEsol": 0.07}, "parts_of_PBEsol's_shift_eV": {"initial_state": 0.59, "final_state": -0.52}, "change_eV": {"HSE06": -0.23, "r²SCAN": -0.23, "PBEsol": -0.22}, "parts_of_PBEsol's_change_eV": {"initial_state": -0.09, "final_state": -0.13}, "size_check_eV": 0.0}], "near_atoms_angstrom": {"Si3": [-1.25, 0.13, 0.53], "Si208": [0.27, 0.0, -1.41], "O244": [1.49, -1.06, -1.78], "O226": [0.76, 1.45, -1.97], "O234": [-0.93, -0.59, -2.36], "O225": [-2.59, 0.31, -0.42], "H120": [2.66, 0.45, -0.47], "Si14": [-1.65, -1.73, 2.0], "Si12": [-1.28, 2.1, 1.92], "Si8": [3.14, 0.32, 0.92], "Si17": [2.32, -1.63, 2.01], "Si26": [0.34, -1.67, 3.35], "O238": [-1.5, -3.5, -0.58], "Si16": [2.45, 2.2, 2.17], "Si204": [-0.77, -1.73, -3.52], "Si198": [-3.74, 0.23, -1.52], "N124": [1.09, -3.87, -0.74]}, "PBEsol's initial-state changes of the near atoms' lines, with no hole, eV": {"Si3 2p": -0.16, "Si208 2p": -0.01, "O244 1s": -0.04, "O226 1s": 0.02, "O234 1s": -0.04, "O225 1s": -0.09, "Si14 2p": 0.17, "Si12 2p": 0.15, "Si8 2p": 0.02, "Si17 2p": -0.01, "Si26 2p": -0.01, "O238 1s": -0.02, "Si16 2p": -0.01, "Si204 2p": -0.07, "Si198 2p": -0.07, "N124 1s": -0.01}}], "agreement_of_the_functionals_on_the_changes": {"margin": 0.1, "all methods": {"on_each_atom's_sign": {"agree": 3, "disagree": 0}, "on_each_pair's_order": {"agree": 3, "disagree": 0}}, "r²SCAN against HSE06": {"on_each_atom's_sign": {"agree": 3, "disagree": 0}, "on_each_pair's_order": {"agree": 3, "disagree": 0}, "mean_difference": -0.0333, "mean_absolute_difference_as_percent_of_the_mean_size": 6.5, "mean_absolute_difference_in_changes_between_atoms_as_percent_of_their_mean_size": 8.8}, "PBEsol against HSE06": {"on_each_atom's_sign": {"agree": 3, "disagree": 0}, "on_each_pair's_order": {"agree": 3, "disagree": 0}, "mean_difference": 0.0233, "mean_absolute_difference_as_percent_of_the_mean_size": 4.5, "mean_absolute_difference_in_changes_between_atoms_as_percent_of_their_mean_size": 3.5}}, "median minutes for one hole on 32 CPUs, with each functional starting from the last one's orbitals": {"PBEsol": 2.5, "r²SCAN": 3.8, "HSE06": 15.8}, "run_times": ["single points of the ground state in VASP, in PBEsol, then r²SCAN, then HSE06, 2 runs (243 to 244 atoms): 1,347 to 2,031 s each on 32 vCPUs (AMD EPYC, Intel Xeon).", "single points with a core hole in VASP, in PBEsol, then r²SCAN, then HSE06, 13 runs (243 to 244 atoms): 920 to 1,900 s each on 32 vCPUs (AMD EPYC, Intel Xeon)."]}